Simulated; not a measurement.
{"formula": "Sr4BiTe2Br", "space_group": "I4/mmm", "property": "spin–orbit splittings at the band edges", "method": {"name": "r²SCAN with spin–orbit coupling", "program": "dft", "known_error": "In our tests on 11 semiconductors with no atom heavier than tellurium, r²SCAN's split-off energies were typically 5% under the measured ones (in Carrier and Wei, arXiv:cond-mat/0403409), while its gaps are usually too narrow, and its spin splittings have had only one test against measurement (Sakano et al., arXiv:1205.3005)."}, "notes": ["The bands, and so the gap, were made self-consistent with spin–orbit coupling, with no atom moved.", "The crystal has an inversion, which with time reversal keeps every level twofold, so no band's spins are split.", "Coordinates of k are in the reciprocal axes of the conventional cell.", "The remaining notes are on the crystal's structure and ground state.", "Without spin–orbit coupling, the gap in r²SCAN+rVV10 of a compound of Pb, Bi or Po can be far wider than the real one, as it is in PbTe and Bi₂Te₃.", "With spin–orbit coupling a gap in r²SCAN+rVV10 is usually too narrow, so it needn't be nearer the real one than the gap without."], "structure": {"cell": {"a": 6.631, "c": 13.382}, "sites": [["Sr", "4c", 0, 0.5, 0], ["Sr", "4e", 0, 0, 0.2432], ["Bi", "2a", 0, 0, 0], ["Te", "4d", 0, 0.5, 0.25], ["Br", "2b", 0, 0, 0.5]], "relaxed_in": "r²SCAN+rVV10", "starting_structure": "a calculated one from the Alexandria database"}, "values": {"r²SCAN_gap_without_the_coupling_eV": 1.29, "r²SCAN_gap_with_the_coupling_eV": 0.88, "valence_top_at": "zone-boundary point k = (0, 0, 1)", "conduction_bottom_at": "Γ", "valence_spin_splitting_meV": 0, "valence_spin_splitting_coefficient_α_eV_Å": 0, "conduction_spin_splitting_meV": 0, "conduction_spin_splitting_coefficient_α_eV_Å": 0}, "ground_state": {"method": "r²SCAN+rVV10", "program": "dft", "energy_above_hull_meV_per_atom": 20, "magnetic_order": "none"}, "notes_on_the_results": {"notes": ["Without the coupling, the valence edge at the zone-boundary point k = (0, 0, 1) has three levels within 594 meV. With it, the second pair of levels there lies 354 meV lower than the first, and the third 1.58 eV lower. The closest fit to one threefold level has a split-off energy of 1.30 eV. That doesn't count as a value, since levels so far apart may be unrelated, and fit by chance.", "Without the coupling, the conduction edge isn't a threefold level that lies clear of the other bands, so it gets no split-off energy."]}, "run_times": {"this_property": ["r²SCAN single point, 2 runs (8 atoms): 7 s (32 k-points) and 14 s (147 k-points) on 4 vCPUs (Intel Xeon).", "r²SCAN single point with band energies, 2 runs (8 atoms, 32 k-points): 8 s (bands at 6 k-points) and 18 s (bands at 40 k-points) on 4 vCPUs (Intel Xeon).", "r²SCAN+SOC single point with band energies (8 atoms, 32 k-points, with a search for the band edges over many further k-points): 20 s on 16 vCPUs (Intel Xeon).", "Together these used 8.5 vCPU-minutes."]}}